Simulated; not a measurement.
{"formula": "TlYBi2O6", "space_group": "R3", "property": "relaxed structure and formation energy", "method": {"name": "r²SCAN", "program": "dft", "known_error": "On oxides and halides in our tests, it missed measured formation enthalpies by 0.07 eV per atom and volumes by 1% on average. Its competing phases and elements may have used any of our builds. Put on one zero, their energies agreed within 0.13 meV per atom in nine of ten, but about one magnetic run in fifty ended in another state."}, "notes": ["A learned potential took the relaxation's first steps, and DFT finished it. No distortion of lower symmetry was looked for, except any that an order of spins or orbitals brings, so the crystal may be unstable against one.", "The values with spin–orbit coupling rest on a further run, with no atom moved. All the others leave it out. In our tests on four compounds of Pb, formation energies lay 0.12 eV per atom below measured enthalpies on average without the coupling, and 0.03 below with it.", "The hull is built from a list of measured and predicted phases of these elements, in the same method. Most of those were relaxed by a learned potential and then loosely by DFT, which in a few left the potential's cell as it was.", "In our tests the cohesive energies of 22 transition metals missed by 0.4 eV per atom on average, and a compound carries its elements' errors in proportion.", "Without spin–orbit coupling, which lowers free atoms of Tl, Pb, Bi and Po, the cohesive energy is too high.", "A label such as Bi1 counts that element's sites, in the structure's order.", "Our list of phases has no other structure of this formula, so none was compared.", "The gap in r²SCAN is typically 20 to 30% too narrow, by our tests."], "values": {"formation_energy_eV_per_atom": -1.761, "energy_above_hull_meV_per_atom": 62, "cohesive_energy_eV_per_atom": 4.54, "band_gap_eV": 2.8, "gap_is_direct": false, "least_direct_gap_eV": 2.99, "density_g_per_cm3": 8.53, "volume_Å3_per_atom": 15.71, "magnetic_order": "none", "formation_energy_with_spin_orbit_eV_per_atom": -1.661, "band_gap_with_spin_orbit_eV": 2.7, "least_direct_gap_with_spin_orbit_eV": 2.86, "dimensions_of_bonding": 3, "is_polar": true, "nearest_neighbours_Å": {"Tl–O": 2.2, "Y–O": 2.21, "Bi–O": 2.22}, "neighbours": {"Tl": "6 O (3 at 2.20 and 3 at 2.40 Å) [TlO₆ octahedron, angles 73 to 109°]", "Y": "6 O (3 at 2.21 and 3 at 2.34 Å) [YO₆ octahedron, angles 74 to 108°]", "Bi1": "6 O (3 at 2.25 and 3 at 2.57 Å)", "Bi2": "6 O (3 at 2.22 and 3 at 2.61 Å)", "O1": "1 Y at 2.21 Å, 2 Bi at 2.22 and 2.57 Å and 1 Tl at 2.40 Å", "O2": "1 Tl at 2.20 Å, 2 Bi at 2.25 and 2.61 Å and 1 Y at 2.34 Å"}, "shortest_distances_of_other_pairs_Å": {"Tl–Bi": 3.23, "Y–Bi": 3.24}, "lowest_mixture_of_other_formulas": [{"formula": "Y3Bi5O12", "space_group": "I-43m", "share_of_atoms": 0.667, "formation_energy_eV_per_atom": -2.28, "structure_is_by_analogy": true}, {"formula": "Tl2O3", "space_group": "Ia-3", "share_of_atoms": 0.25, "formation_energy_eV_per_atom": -0.783, "structure_is_from": "the Materials Project"}, {"formula": "Bi2O3", "space_group": "P2_1/c", "share_of_atoms": 0.083, "formation_energy_eV_per_atom": -1.284, "structure_is_from": "the Materials Project"}], "energy_above_that_mixture_meV_per_atom": 62}, "structure": {"cell": {"a": 6.032, "c": 14.956}, "sites": [["Tl", "3a", 0, 0, 0], ["Y", "3a", 0, 0, 0.4964], ["Bi", "3a", 0, 0, 0.2796], ["Bi", "3a", 0, 0, 0.7843], ["O", "9b", 0.0817, 0.7067, 0.5502], ["O", "9b", 0.0872, 0.3786, 0.0504]], "relaxed_in": "r²SCAN", "before_relaxation": {"source": "a calculated one from the Alexandria database", "space_group": "R3", "cell": {"a": 6.037, "c": 15.306}, "sites": [["Tl", "3a", 0, 0, 0], ["Y", "3a", 0, 0, 0.4968], ["Bi", "3a", 0, 0, 0.2809], ["Bi", "3a", 0, 0, 0.7848], ["O", "9b", 0.0678, 0.6965, 0.5527], ["O", "9b", 0.0738, 0.3771, 0.0536]]}}, "notes_on_the_results": {"notes": ["Through its 6 O, Tl shares a face with 1 Bi, edges with 3 Bi, and corners with 6 Y and 3 Bi. Through its 6 O, Y shares a face with 1 Bi, edges with 3 Bi, and corners with 6 Tl and 3 Bi. Through its 6 O, Bi1 shares a face with 1 Y, edges with 3 Tl, and corners with 3 Y and 6 Bi (Bi–O–Bi 125°). Through its 6 O, Bi2 shares a face with 1 Tl, edges with 3 Y, and corners with 3 Tl and 6 Bi (Bi–O–Bi 125°).", "The formation energy is relative to hcp Tl, hcp Y (ferromagnetic in r²SCAN, unlike the real metal; the moments lower that metal by about 40 meV per Y atom), rhombohedral Bi and O₂ molecules.", "No moments survive from a start with parallel spins.", "The band gap is indirect, from the zone-boundary point k = (0, 0, 1.5) to the zone-boundary point k = (0, 0.5, 1). The least direct gap lies at a point near k = (0, 0.25, 1.14). Here k is in the reciprocal axes of the conventional cell."]}, "run_times": {"relaxation_and_ground_state": ["The learned potential PET-MAD, first guess at the structure, which DFT may not use (10 atoms): 15 s on 4 vCPUs (AMD EPYC).", "r²SCAN single point, 3 runs (10 atoms): from 7 s (50 k-points) to 18 s (6×6×6 k-mesh) on 4 vCPUs (Intel Xeon), summing to 38 s.", "r²SCAN relaxation (10 atoms, 4×4×4 k-mesh, 8 steps): 18 s on 4 vCPUs (Intel Xeon).", "r²SCAN single point with band energies, 3 runs (10 atoms, 4×4×4 k-mesh): from 12 s (bands at 15 k-points) to 23 s (bands at 80 k-points) on 4 vCPUs (Intel Xeon), summing to 54 s.", "r²SCAN+SOC single point with band energies (10 atoms, 50 k-points, bands at 11 k-points): 5 s on 16 vCPUs (Intel Xeon).", "Together these used 9.7 vCPU-minutes."]}}